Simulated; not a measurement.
{"formula": "Ca2Rh5Ga2Ge", "space_group": "P4/mbm", "property": "Bader charges", "method": {"name": "r²SCAN, with Bader's analysis of the density", "program": "our DFT code", "known_error": "In our tests on over 100 crystals, our DFT code's and VASP's mean charges of an element differed by 0.01 e in the median, and by about 0.3 e at most, in perchlorates, where our DFT code's match a calculation with all the electrons."}, "notes": ["Sites are numbered by element in the order of the structure's list, and are given only where an element's atoms differ by 0.05 e or more.", "A Bader charge is not an oxidation state: in a salt it's usually smaller, and in an alloy it also counts how the atoms share the space.", "Our own script averages the atoms' charges, and gives any maximum of the density on a bond between two like atoms of a non-metal or metalloid to those atoms.", "Electrons between the atoms, as in an electride, count as an atom's unless the density has a maximum there."], "structure": {"cell": {"a": 10.142, "c": 3.161}, "sites": [["Ca", "4g", 0.1713, 0.6713, 0], ["Rh", "2c", 0, 0.5, 0.5], ["Rh", "8j", 0.0633, 0.1932, 0.5], ["Ga", "4g", 0.3698, 0.8698, 0], ["Ge", "2a", 0, 0, 0]], "relaxed_in": "r²SCAN", "starting_structure": "a calculated one from the Alexandria database"}, "values": {"mean_charges_e": {"Ca": 1.34, "Rh": -0.71, "Ga": 0.29, "Ge": 0.29}, "charges_of_unlike_sites_e": {"Rh1": -0.9, "Rh2": -0.66}, "mean_basin_volumes_Å3": {"Ca": 12.4, "Rh": 19.8, "Ga": 12.5, "Ge": 14.0}}, "ground_state": {"method": "r²SCAN", "program": "our DFT code", "energy_above_hull_meV_per_atom": 63, "magnetic_order": "none"}, "run_times": {"this_property": ["Our DFT code, r²SCAN single point with Bader charges (20 atoms, 288 k-points): 32 s on 16 vCPUs (Intel Xeon)."]}}